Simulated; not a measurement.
{"molecule": "Sc(OH)3", "what": "The cross section and rate for the ionisation of trihydroxoscandium by electrons, with its polarisability, in the gas", "formula": "H3O3Sc", "ligands": {"OH": "hydroxo"}, "about": "Each species is calculated as one molecule in vacuum, in its lowest form found. Molecules are chosen to fill series, and some have never been made.", "series": ["The ions of M(OH)3, in the gas", "The ions of ScX3, in the gas", "The ions of ScH₃₋ₙ(OH)ₙ, in the gas", "The ions of ScMe₃₋ₙ(OH)ₙ, in the gas", "The ions of ScEt₃₋ₙ(OH)ₙ, in the gas", "The ions of ScI₃₋ₙ(OH)ₙ, in the gas", "The ions of Sc(NMe2)₃₋ₙ(OH)ₙ, in the gas", "The ions of Sc(OH)ₙ, in the gas", "The ions of Sc(OH)₃₋ₙ(OEt)ₙ, in the gas"], "method": {"structure": "The lowest form found of the neutral, a singlet, from starts that the learned potential OrbMol-v2 proposed. It was relaxed in ωB97X-D3(BJ), in PySCF.", "cross_section": "The binary-encounter-Bethe (BEB) model of Kim and Rudd (Phys. Rev. A 50, 3954), a formula with no fitted constant, on the binding and kinetic energies of Hartree–Fock orbitals from PySCF 2.15.1. Those are in def2-TZVP. The level with the largest share (100%) of the orbital that ωB97X-D3(BJ)'s ion lacks is moved to ωB97M-V's vertical ionisation energy, as is any that lies above that, and the others keep Hartree–Fock's energies, which are often too deep. The rates depend strongly on those levels, so they're rougher than the peak. It's the total over all the ions that a collision gives, but leaves out excitation followed by autoionisation. Orbitals of like energies are listed together. Atoms beyond Ne have that basis uncontracted, and SBKJC core potentials, after Huo and Kim (Chem. Phys. Lett. 319, 576). Ionisation from those cores is left out.", "on_G₀W₀'s_levels": "The same sum, on ωB97X-D3(BJ)'s orbitals in that basis, with their binding energies from PySCF's G₀W₀ (density-fitted, by analytic continuation), and with no level moved. Each estimates a band of the photoelectron spectrum, without spin–orbit coupling, though beyond about 20 eV a real band often breaks up into satellites. Levels that DFT puts deeper than 40 eV only keep DFT's energies, and are marked so. A level's make-up is Löwdin's, in the free atoms' orbitals.", "dipole_and_polarisability": "ωB97M-V without its VV10 term, in PySCF, with all electrons in x2c-TZVPPall and diffuse functions. The polarisability is the electronic part alone, from the dipole in small static fields."}, "checks_against_measurements": ["On 1 measured peak cross section of a transition metal's compound, BEB on Hartree–Fock's levels is off by 0.30 Å² (2.0%), but that is too few to judge. BEB on G₀W₀'s levels is off by 9.7%.", "The rates, and the cross sections away from the peak, aren't checked.", "On 23 measured first photoelectron bands of transition metals' compounds (mostly closed shells), G₀W₀ is off by a mean of 0.25 eV (2.6%) and at most 0.7 eV, which passes the limit of 5% that was set beforehand. Their deeper levels aren't checked.", "On 16 measured polarisabilities (of hydrides, halides, three metallocenes and OsO4), ωB97M-V is off by a mean of 0.31 Å³ (3.6%), which passes the limit of 6% that was set beforehand, as do its trends. It had no case like this one, so this counts as unchecked."], "vertical_ionisation_energy_eV": {"ωB97M-V": 10.77, "PBE0-D3(BJ)": 10.24, "r²SCAN-D4": 9.85, "B2GP-PLYP-D3(BJ)": 10.65, "CCSD(T)": 10.91}, "Hartree–Fock_orbitals_[binding_eV,kinetic_eV,electrons]": [[12.4, 59.9, 2, "moved to the ionisation energy"], [12.8, 55.9, 6], [13.0, 56.0, 4], [17.3, 57.2, 4], [17.9, 52.9, 2], [34.1, 74.7, 6], [44.3, 56.5, 6], [71.7, 32.5, 2], [558.1, 794.4, 6]], "BEB_cross_section_Å²": {"12 eV": 0.0906, "15 eV": 0.857, "20 eV": 2.57, "30 eV": 5.21, "50 eV": 7.66, "70 eV": 8.55, "100 eV": 8.76, "200 eV": 7.53, "500 eV": 4.71, "1000 eV": 2.93}, "its_peak": {"eV": 93, "Å²": 8.78}, "BEB_rate_coefficient_for_Maxwellian_electrons_m³_per_s": {"kT = 2 eV": {"value": 1.1e-16, "with_the_methods'_highest_and_lowest_ionisation_energies": [1.1e-16, 1.5e-16]}, "kT = 3 eV": {"value": 1.2e-15, "with_the_methods'_highest_and_lowest_ionisation_energies": [1.1e-15, 1.4e-15]}, "kT = 5 eV": {"value": 8.9e-15, "with_the_methods'_highest_and_lowest_ionisation_energies": [8.8e-15, 9.7e-15]}, "kT = 10 eV": {"value": 5.2e-14, "with_the_methods'_highest_and_lowest_ionisation_energies": [5.1e-14, 5.4e-14]}}, "on_G₀W₀'s_levels": {"G₀W₀_levels_[binding_eV,kinetic_eV,electrons,make-up]": [[10.9, 61.7, 2, "99% O 2p"], [11.3, 57.2, 2, "98% O 2p"], [11.5, 57.2, 8, "88% O 2p"], [15.9, 59.9, 4, "70% O 2p"], [16.4, 54.9, 2, "71% O 2p"], [29.5, 75.2, 6, "73% O 2s"], [39.2, 55.9, 6, "96% Sc 3p"], [61.5, 32.1, 2, "97% Sc 3s", "DFT's"], [521.8, 793.8, 6, "100% O 1s", "DFT's"]], "BEB_cross_section_Å²": {"12 eV": 0.246, "15 eV": 1.48, "20 eV": 3.57, "30 eV": 6.43, "50 eV": 9.14, "70 eV": 10.0, "100 eV": 10.2, "200 eV": 8.61, "500 eV": 5.33, "1000 eV": 3.3}, "its_peak": {"eV": 88, "Å²": 10.2}, "BEB_rate_coefficient_for_Maxwellian_electrons_m³_per_s": {"kT = 2 eV": 2e-16, "kT = 3 eV": 1.8e-15, "kT = 5 eV": 1.3e-14, "kT = 10 eV": 6.6e-14}, "agreement": "Its first level, at 10.89 eV, is 1% above ωB97M-V's vertical ionisation energy. Its peak is 16% above that on Hartree–Fock's levels, and its rate at kT = 3 eV is 58% above theirs."}, "in_ωB97M-V": {"dipole_moment_D": 0.0, "mean_polarisability_Å³": 6.79}, "atoms_in_ωB97X-D3(BJ)_Å": "Sc 0.000 0.000 0.000; O -0.203 -1.102 1.508; H -0.438 -1.482 2.349; O 1.137 -0.527 -1.401; H 1.751 -0.982 -1.969; O -0.911 1.641 -0.091; H -1.255 2.493 -0.341", "run_times": ["ωB97X-D3(BJ) relaxations of a neutral species, with its vibrations, and its single points in four functionals and with spin–orbit coupling, and its ions at that structure, its Hartree–Fock orbitals and its dipole in small fields, in PySCF (7 atoms): 403 s on 4 vCPUs (AMD EPYC).", "ωB97X-D3(BJ) single points of a neutral and its cation, with the neutral's Hartree–Fock orbitals and G0W0 levels, in PySCF (7 atoms): 36 s on 4 vCPUs (AMD EPYC)."]}